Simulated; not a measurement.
{"formula": "CuZrF6", "space_group": "I4/mmm", "property": "effective masses", "method": {"name": "r²SCAN without spin–orbit coupling or phonons, as the bare bands' conductivity masses, averaged over each edge's carriers at 300 K", "program": "The DFT code and BoltzTraP2 26.3.1", "known_error": "We have no test on magnets, whose masses depend strongly on the functional."}, "notes": ["A carrier's mass is the harmonic mean over directions.", "The distance to the next band is the least at one k-point, among the states within 0.1 eV of the edge.", "A density-of-states mass is that of one band with both spins which would hold as many carriers.", "The moments are held in their order, which a real crystal may have lost at 300 K. Another order, even of nearly the same energy, can halve or double a heavy mass.", "Values are capped at 50 mₑ. A heavier mass is only rough, and the interpolation's noise can make it far too light.", "Coordinates of k are in the reciprocal axes of the conventional cell.", "The remaining notes are on the crystal's structure and ground state.", "r²SCAN can choose the wrong magnetic order, or give one to a crystal that really has none."], "caution": "Some of these results are doubtful; see the notes after them.", "values": {"electron_mass_mₑ": 1.7, "electron_masses_by_direction_mₑ": {"in the ab plane": 1.1, "along c": "over 50"}, "electron_density_of_states_mass_mₑ": 3.1, "effective_density_of_conduction_states_at_300_K_per_cm3": 1.3e+20, "conduction_bottom_at": "Γ", "distance_to_the_next_conduction_band_of_its_spin_eV": 3.68, "distance_to_the_conduction_bottom_of_the_other_spin_eV": 3.76, "hole_mass_mₑ": 2.7, "hole_masses_by_direction_mₑ": {"in the ab plane": 12, "along c": 1.1}, "hole_density_of_states_mass_mₑ": 6.1, "effective_density_of_valence_states_at_300_K_per_cm3": 3.7e+20, "valence_top_at": "zone-boundary point k = (0.5, 0, 0.5)", "distance_to_the_next_valence_band_of_its_spin_eV": 1.11, "distance_to_the_valence_top_of_the_other_spin_eV": 0.84}, "structure": {"cell": {"a": 5.584, "c": 8.371}, "sites": [["Cu", "2a", 0, 0, 0], ["Zr", "2b", 0, 0, 0.5], ["F", "4e", 0, 0, 0.2632], ["F", "8h", 0.2433, 0.2433, 0]], "relaxed_in": "r²SCAN", "starting_structure": "a calculated one from the Materials Project"}, "ground_state": {"method": "r²SCAN", "program": "dft", "energy_above_hull_meV_per_atom": 51, "magnetic_order": "ferromagnetic", "kind_of_order_is_decided_in_this_method": false}, "notes_on_the_results": {"notes": ["Electrons, whose edge lies at Γ: 1.13 mₑ in the ab plane and 54000 along c, with a harmonic mean of 1.69. Their density-of-states mass, that of one band with both spins which would hold as many carriers as all their valleys do, is 3.06 mₑ. At the edge's own wavevector, the next band of its spin lies 3.77 eV higher. Among the states within 0.1 eV of the edge, that vertical distance falls to about 3.68 eV. The other spin's edge lies about 3.76 eV higher.", "The gap of these bands, 0.87 eV, is well under HSE06's, 4.42, but HSE06 can overstate the gaps of such compounds, so either may be the nearer.", "The remaining notes are on the crystal's structure and ground state.", "The crystal's relaxation began in space group Fm-3m with 8 atoms in the primitive cell, and didn't keep that symmetry.", "Another structure of this formula, one from the Materials Project in space group P-1, lies 6 meV per atom below the crystal.", "The magnetic order is undecided, since the lowest states are too close to rank with confidence.", "Without a U, the gap in r²SCAN of a compound with moments on an open d shell can be several times too narrow."]}, "run_times": {"this_property": ["r²SCAN single point with band energies (8 atoms, 7×7×7 k-mesh, bands at 50 k-points, spin-polarised): 16 s on 4 vCPUs (AMD EPYC).", "r²SCAN single point with band energies, 4 runs (8 atoms, 7×7×7 k-mesh, spin-polarised): from 8 s (bands at 278 k-points) to 11 s (bands at 320 k-points) on 16 vCPUs (AMD EPYC), summing to 38 s.", "BoltzTraP2, band interpolation and Boltzmann transport (8 atoms, 2 bands, 543 irreducible k-points): 7 s on 4 vCPUs (AMD EPYC).", "Together these used 12 vCPU-minutes."]}}